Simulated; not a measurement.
{"step": "CH3NH* → CH3* + NH*", "face": "δ-Ni₂Si(100)", "about": "Part of a network of reactions for the thermal atomic layer deposition of Ni2Si on itself. The slab was cut from the crystal at rev-vdW-DF2's lattice (a = 5.016, b = 3.715, c = 7.040 Å), and is 6.9 Å thick, with its lowest 44% of atoms held and Ni outermost. In rev-vdW-DF2 it had the lowest surface energy, by only 1 to 3%, of 57 endings of 9 low-index faces that aren't polar, each in its smallest cell, at chemical potentials midway between those of the film's equilibria with its two neighbouring solids. In rev-vdW-DF2's tests of this slab with Cl, CO and an adatom, a finer k-mesh than the energies' moved an energy of adsorption by up to 0.007 eV (0.5%), a wider cell (where the site was the same) by 0.009 eV (0.7%), and more held layers by 0.07 eV (5.0%), where the percentages are of those energies' mean size. The film is taken to be this form of the crystal, though it may grow in another, or be amorphous.", "method": "Plane-wave PAW DFT in our DFT code. rev-vdW-DF2 made the structures and vibrations, from starts that learned potentials proposed, and r²SCAN+rVV10, optB88-vdW and RPBE are single points on those structures. optB88-vdW is close kin to rev-vdW-DF2, so their agreement shows little, and RPBE has no dispersion, so it binds large fragments too weakly. A star marks what is adsorbed. Each fragment is alone in its cell on a clean face, where a film that grows is crowded and rough. Energies are electronic, with no zero-point energy unless they say so. The slab is Ni48Si24, with its lowest 32 atoms held, in a cell of 1.05 nm² by 22.5 Å, with a dipole correction. Its k-mesh is 2×2 shifted for structures and 3×3 for energies, which are extrapolated from a Gaussian smearing of 0.2 eV. Each energy had a search for lower electronic states. rev-vdW-DF2's also tested for a magnet, and the other methods have spin only where it found one. Wavenumbers are with the slab held still, so by the reduced mass the stretch of a bond to one of its atoms is too low, by up to about half where that atom is much the lighter. Reactants and products are each at their lowest found, and apart, from runs that aren't among those timed here. Atoms count as bonded within 1.22 times the sum of their covalent radii plus 0.1 Å, and hollows of different stacking aren't told apart.", "search": "The learned potential PET-MAD began 18 scans and 40 guesses with the bonds half made, and refined the lowest, which it also tried at 24 other places. Another learned potential climbed from 32 copies of the lowest tops. DFT tried 4 of the lowest paths, and a lower one may exist. Moves between sites and conformers are taken to be faster than the step. One calculator jumped between all these structures, which is the likely cause of any warning on its trajectory's energy.", "known_errors": ["Against 15 barriers of small molecules on Ru, Rh, Ir and NiAl, derived from measurements (three are those of functionals that match molecular beams, one of them RPBE), the mean absolute error was 0.41 eV (46% of the mean size) in rev-vdW-DF2, 0.50 (55%) in r²SCAN+rVV10, 0.35 (39%) in optB88-vdW and 0.16 (18%) in RPBE. On average rev-vdW-DF2 put the 7 from the gas 0.56 eV (77%) too low, the 5 splittings on the surface 0.29 eV (31%) too low and the 3 recombinations 0.28 eV (22%) too high. In rev-vdW-DF2, 29 differences between them of over 0.2 eV (0.87 on average) were 58% off, and 86% had the right sign. So rev-vdW-DF2 missed our pass mark (0.2 eV and 25%, with differences under 50% off and 85% right in sign). RPBE met it. Trends between faces are barely tested. No measured case had a halogen, a precursor or a large ligand, or was on Mo or a silicide.", "A random 162 steps were searched again on PET-MAD alone, about three times as hard and from another seed. In rev-vdW-DF2 its top was over 0.1 eV lower (about 14% of a typical barrier) in 24, and that much higher in 11. Only 10 of the lower ones were converged saddles that lead to the products, and those were at most 0.5 eV lower.", "As a test of the program alone, VASP made r²SCAN+rVV10 single points on the same structures for 1099 steps of smaller fragments without spin. Its barriers differed from our DFT code's by a mean 0.004 eV (0.6% of their mean size), and by at most 0.03."], "outcome": "The top is a saddle that was converged on DFT's forces, with a negative curvature along its mode. DFT relaxations from its two sides gave the structures before and after it. Those could stop at 0.05 eV/Å, so either may be a shelf and no true minimum.", "top_above_the_reactants_eV": {"rev-vdW-DF2": 1.69, "r²SCAN+rVV10": 1.7, "optB88-vdW": 1.72, "RPBE": 1.8, "range": "0.11 eV, 6% of their mean size (0.03 eV without RPBE)"}, "reaction_energy_eV": {"rev-vdW-DF2": 0.31, "r²SCAN+rVV10": 0.21, "optB88-vdW": 0.32, "RPBE": 0.4, "range": "0.19 eV, 61% of their mean size (0.11 eV without RPBE)", "signs": "agree"}, "rates": {"about": "By transition-state theory, at kT/h over the highest in free energy of the top and the two sides, with no tunnelling, diffusion or count of equivalent paths. Where two fragments meet, a constant is per site, and is to be multiplied by both coverages. The adsorbate's atoms vibrate harmonically on a rigid slab, with imaginary modes and those under 50 cm⁻¹ raised to that, which understates the entropy of what is loosely bound.", "°C": [200, 300, 400], "forward": {"rev-vdW-DF2_zero_point_change_to_the_top_eV": -0.14, "rev-vdW-DF2_prefactor_over_the_top_at_300_°C_per_s": "1.2e+13", "log10_rate_constant_per_s": {"rev-vdW-DF2": [-3.6, -0.6, 1.5], "r²SCAN+rVV10": [-3.7, -0.7, 1.5], "optB88-vdW": [-3.9, -0.8, 1.3], "RPBE": [-4.7, -1.5, 0.7], "range": [1.1, 0.9, 0.8], "range_without_RPBE": [0.3, 0.2, 0.2]}}, "backward": {"rev-vdW-DF2_zero_point_change_to_the_top_eV": -0.01, "rev-vdW-DF2_prefactor_over_the_top_at_300_°C_per_s": "2.5e+13", "log10_rate_constant_per_s": {"rev-vdW-DF2": [-1.3, 1.3, 3.2], "r²SCAN+rVV10": [-2.4, 0.4, 2.4], "optB88-vdW": [-1.4, 1.2, 3.1], "RPBE": [-1.5, 1.2, 3.0], "range": [1.1, 0.9, 0.8], "range_without_RPBE": [1.1, 0.9, 0.8]}}}, "in_rev-vdW-DF2": {"apart": {"CH3NH*": "N to 1 Ni and 1 Si", "CH3*": "C to 1 Ni and 1 Si; H to 1 Ni", "NH*": "N to 2 Ni and 1 Si"}, "along_the_path": {"before": {"eV_against_the_top_on_the_structures_mesh": -1.71, "parting_C1–N5_Å": 1.48, "bonded": "N to 1 Ni and 1 Si"}, "top": {"eV_against_the_top_on_the_structures_mesh": 0.0, "parting_C1–N5_Å": 2.0, "bonded": "C to 1 Ni; N to 1 Ni and 1 Si"}, "after": {"eV_against_the_top_on_the_structures_mesh": -0.95, "parting_C1–N5_Å": 2.88, "bonded": "C to 1 Ni; N to 2 Ni and 1 Si"}}, "at_the_top": {"bonds_to_the_slab_Å": {"C1–Ni(s)": [2.05], "N5–Si(s)": [1.76], "N5–Ni(s)": [1.85]}, "own_bonds_Å": {"C1–H2": 1.11, "C1–H3": 1.09, "C1–H4": 1.09, "N5–H6": 1.02}, "bader_charge_e": -0.85, "bader_charges_e": {"C1": -0.08, "H2": 0.06, "H3": 0.04, "H4": 0.06, "N5": -1.32, "H6": 0.39}, "work_function_eV": {"clean": 4.95, "with_it": 4.38}, "d_band_centre_of_the_bonded_atoms_when_clean_eV": -1.33, "largest_move_of_a_slab_atom_Å": 0.25, "wavenumbers_cm-1": "500i 95 115 215 324 455 526 572 706 824 1009 1126 1343 1383 2821 3048 3127 3416", "structure_Å": "C1 0.00 0.00 2.09; H2 0.56 0.96 2.00; H3 0.47 -0.65 2.84; H4 -1.07 0.16 2.25; N5 -0.17 -1.48 0.76; H6 0.23 -2.23 1.32; Ni(s) 0.65 0.06 0.16; Si(s) -1.17 -1.70 -0.68"}}, "run_times": ["a search for a fragment's poses with the learned potential PET-MAD (78 atoms): 201 s on 16 vCPUs (AMD EPYC).", "a search for a step's saddles with the learned potential PET-MAD (78 atoms): 1,109 s on 16 vCPUs (AMD EPYC).", "rev-vdW-DF2 search for a saddle and its ends in our DFT code, with the learned potential PET-MAD choosing the steps, 2 runs (78 atoms): 869 to 1,140 s each on 16 vCPUs (Intel Xeon).", "rev-vdW-DF2 relaxation of a slab in our DFT code (72 atoms): 23 s on 16 vCPUs (AMD EPYC).", "rev-vdW-DF2 single point on a slab in our DFT code, with a search for lower electronic states, 3 runs (72 to 78 atoms): 21 to 736 s each on 16 vCPUs (AMD EPYC, Intel Xeon).", "r²SCAN+rVV10 single point on a slab in our DFT code, with a search for lower electronic states, 2 runs (72 to 78 atoms): 89 to 433 s each on 16 vCPUs (AMD EPYC, Intel Xeon).", "optB88-vdW single point on a slab in our DFT code, with a search for lower electronic states, 2 runs (72 to 78 atoms): 32 to 44 s each on 16 vCPUs (AMD EPYC).", "RPBE single point on a slab in our DFT code, with a search for lower electronic states, 2 runs (72 to 78 atoms): 26 to 28 s each on 16 vCPUs (AMD EPYC).", "searches for saddles and their ends with a learned potential, and not DFT (78 atoms): 7 s on one shared H100.", "rev-vdW-DF2 force constants of an adsorbate by finite differences in our DFT code (78 atoms): 1,332 s on 16 vCPUs (Intel Xeon)."]}